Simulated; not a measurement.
{"material": "amorphous Sb₂₄Ge₁₀Se₆₆", "family": "selector and phase-change alloys", "design": {"base": "Se", "second": "Sb", "second_percent": 24, "third": "Ge", "third_percent": 10, "fourth": null, "fourth_percent": 0}, "nominal_atomic_percent": {"Ge": 10.0, "Sb": 24.0, "Se": 66.0}, "method": "One cell of this glass, which learned potentials quenched from the melt and DFT then relaxed. One cell's values scatter about the glass's. The melts were cooled under a load, which was chosen to bring six trial glasses near their measured densities. So fast a quench leaves more disorder than a real glass has, and the composition may really crystallise or unmix. VASP then calculated the cells in r²SCAN+rVV10 at one k-point, without spin. A cell counts as relaxed if no force is over 0.15 eV/Å. A learned potential proposes how the ions follow a strain or a field, and directions in which it slides are pinned. That can leave one cell's modulus a fifth too high. The moduli are Voigt's averages, an upper bound. Neighbours are counted within 0.4 Å of the sum of their covalent radii but not across four-membered rings, and their means are over the atoms. The mean bond length averages each kind of bond's median. The formation energy is from the elements' crystals and molecules, whose runs had their own cutoff and k-meshes, with no correction. The electrons' responses are plain r²SCAN's. The spectrum is of independent electrons on a finer mesh, with the empty bands raised by HSE06's shift. Tauc's line is fitted where α is 100,000 to 400,000 per cm. The index is at 1550 nm, from that spectrum alone. The index leaves out the defects' absorption, below the Tauc gap or under 0.25 eV in r²SCAN. A nearly gapless cell's index can be a fifth from the others'.", "check_against_measurements": {"summary": "Against measurements on chalcogenide films and glasses, this method's mean error, and its root-mean-square error in a change, were: density 3% low and 4% (32 cases, and 1 with no value); Young's modulus 14% low and 20% (32 cases); index 7% high and 11% (18 cases); dielectric constant κ 4% high and 24% (8 cases, and 2 with no value); Tauc gap 22% low and 29% (27 cases). Over amorphous materials of all sorts, they were 1% high and 2% for 50 bond lengths, and 1% high and 13% for 53 coordination numbers. Between like materials the Tauc gap did no better than predicting no change. There were too few cases to judge dielectric constant κ. No formation energy or thermal conductivity was compared.", "properties": {"density": {"bar": "met", "least_change_taken_as_resolved": "10%"}, "Young's modulus": {"bar": "missed, with an error in a change of 20%, against a bar of 13% and 44% for predicting no change", "least_change_taken_as_resolved": "22%"}, "refractive index": {"bar": "missed, with an error in a change of 11%, against a bar of 3.5% and 22% for predicting no change", "least_change_taken_as_resolved": "13%"}, "mean bond length": {"bar": "missed, with an error in a change of 2.7% among films, against a bar of 2% and 22% for predicting no change", "least_change_taken_as_resolved": "4%"}, "mean coordination number": {"bar": "missed, with an error in a change of 13% (15% among films), against a bar of 10% and 69% for predicting no change", "least_change_taken_as_resolved": "17%"}}, "failed": {"Tauc gap, between like materials": "an error in a change of 29%, against a bar of 9% and 24% for predicting no change"}}, "atoms_in_the_cell": {"Ge": 10, "Sb": 24, "Se": 66}, "density_g_per_cm3": 4.705, "youngs_modulus_gpa": 16.616, "mean_coordination": 2.6, "mean_bond_length_angstrom": 2.543, "formation_energy_ev_per_atom": -0.165, "bulk_modulus_gpa": 12.932, "shear_modulus_gpa": 6.461, "failures": [], "structure_from_the_learned_potential": {"cubic_cell_side_angstrom": 14.53, "positions_angstrom": {"Ge": [[8.773, 10.333, 8.486], [12.267, 2.973, 9.495], [11.918, 0.916, 12.436], [3.477, 12.908, 4.455], [12.006, 8.144, 4.315], [6.921, 4.806, 3.281], [8.188, 11.37, 1.345], [13.515, 1.77, 7.075], [7.226, 6.745, 12.821], [2.217, 5.672, 7.467]], "Sb": [[4.49, 8.603, 1.759], [13.597, 1.199, 3.353], [9.616, 10.478, 4.232], [5.693, 0.871, 3.111], [8.576, 3.935, 11.735], [14.188, 7.824, 14.151], [14.409, 5.341, 4.28], [14.022, 9.094, 10.836], [13.413, 11.881, 13.799], [4.416, 3.873, 9.559], [8.415, 0.887, 0.328], [6.101, 7.729, 7.883], [7.385, 10.548, 12.051], [8.925, 13.385, 9.667], [0.099, 11.621, 7.377], [13.693, 7.745, 7.337], [5.083, 0.515, 11.537], [3.482, 8.951, 12.735], [1.523, 12.65, 10.78], [4.216, 12.847, 7.687], [3.429, 4.055, 3.685], [13.461, 4.261, 12.863], [1.696, 11.708, 1.791], [9.703, 2.808, 3.916]], "Se": [[12.649, 14.097, 6.898], [10.102, 11.972, 11.705], [2.393, 9.513, 2.992], [6.091, 1.909, 0.752], [6.978, 10.434, 3.046], [12.087, 8.273, 9.269], [8.527, 8.762, 6.813], [8.753, 9.419, 14.241], [9.196, 0.488, 2.87], [1.674, 13.62, 7.967], [6.238, 4.635, 12.792], [11.731, 14.423, 4.743], [7.394, 6.841, 4.44], [9.381, 6.421, 12.001], [0.548, 2.03, 5.358], [10.851, 1.252, 10.347], [11.811, 6.508, 6.021], [13.636, 11.938, 9.81], [3.076, 3.47, 7.363], [7.365, 7.673, 0.492], [2.417, 3.239, 11.209], [4.749, 1.133, 9.154], [3.696, 6.681, 9.049], [13.858, 7.525, 2.996], [0.116, 5.638, 8.539], [10.274, 12.021, 7.87], [9.989, 8.161, 3.106], [11.981, 4.917, 10.745], [7.217, 13.037, 0.001], [5.296, 6.987, 5.519], [4.245, 0.186, 5.785], [5.029, 5.176, 1.912], [6.898, 11.65, 9.249], [1.911, 6.8, 5.42], [3.657, 2.23, 12.907], [14.438, 14.269, 0.005], [9.376, 9.455, 10.637], [12.554, 5.849, 0.093], [1.221, 10.948, 12.952], [5.969, 8.272, 11.449], [4.409, 12.724, 11.988], [10.359, 11.829, 2.041], [12.302, 9.134, 12.817], [4.425, 12.917, 2.332], [1.661, 9.598, 8.181], [11.638, 3.229, 7.232], [6.499, 3.045, 4.758], [10.673, 13.684, 13.396], [3.195, 7.124, 14.48], [8.93, 4.477, 2.066], [12.162, 3.332, 2.976], [4.731, 10.481, 14.443], [7.887, 3.945, 9.175], [1.316, 4.6, 2.23], [7.512, 0.913, 11.868], [8.176, 6.145, 8.354], [4.033, 11.047, 5.844], [3.064, 10.73, 9.715], [14.298, 0.502, 12.319], [0.596, 6.826, 11.938], [14.45, 2.04, 9.237], [1.111, 12.823, 4.126], [12.265, 10.307, 5.138], [3.248, 1.694, 2.686], [11.615, 2.646, 13.963], [13.602, 10.999, 1.648]]}}, "structure_relaxed_by_dft": {"cubic_cell_side_angstrom": 14.624, "positions_angstrom": {"Ge": [[8.881, 10.463, 8.676], [12.315, 2.96, 9.554], [12.086, 0.975, 12.625], [3.017, 13.063, 4.446], [12.033, 8.29, 4.364], [6.775, 4.736, 3.356], [8.154, 11.503, 1.408], [13.595, 1.671, 7.125], [7.289, 6.91, 12.774], [2.218, 5.709, 7.479]], "Sb": [[4.355, 8.625, 1.663], [13.572, 1.393, 3.344], [9.645, 10.632, 4.293], [5.686, 0.878, 3.02], [8.699, 3.986, 11.894], [14.376, 8.03, 14.2], [14.495, 5.449, 4.379], [14.201, 9.455, 10.916], [13.433, 12.014, 13.775], [4.414, 4.118, 9.552], [8.472, 0.949, 0.366], [7.249, 6.943, 8.42], [7.418, 10.731, 12.161], [9.076, 13.535, 9.781], [0.703, 11.529, 7.359], [13.888, 7.879, 7.315], [5.193, 0.537, 11.472], [3.409, 8.893, 12.698], [1.574, 12.842, 11.017], [4.224, 13.226, 7.716], [3.276, 3.938, 3.702], [13.538, 4.343, 12.868], [1.681, 11.705, 1.637], [9.715, 2.987, 3.965]], "Se": [[12.942, 14.043, 6.756], [10.204, 12.163, 11.88], [2.148, 9.437, 2.809], [6.153, 2.021, 0.73], [6.979, 10.425, 3.048], [12.385, 8.527, 9.304], [8.525, 8.826, 7.063], [8.801, 9.612, 14.36], [9.268, 0.644, 2.923], [1.712, 13.788, 8.286], [6.278, 4.807, 12.756], [11.771, 0.01, 4.781], [7.365, 6.6, 4.706], [9.373, 6.526, 11.767], [0.467, 2.129, 5.356], [10.985, 1.225, 10.543], [11.869, 6.735, 6.169], [13.891, 12.023, 9.912], [3.032, 3.482, 7.444], [7.457, 7.777, 0.379], [2.516, 3.305, 11.219], [4.845, 1.088, 9.062], [3.704, 6.674, 9.082], [13.84, 7.57, 3.025], [0.069, 5.691, 8.452], [10.422, 12.089, 7.999], [9.975, 8.286, 3.235], [12.002, 4.947, 10.759], [7.15, 13.235, 0.174], [5.699, 6.47, 6.397], [3.903, 0.266, 5.698], [4.878, 5.195, 2.019], [7.027, 11.842, 9.376], [2.079, 6.769, 5.373], [3.855, 2.319, 12.846], [0.053, 14.268, 14.552], [9.521, 9.685, 10.848], [12.777, 5.995, 0.022], [1.205, 10.859, 12.969], [6.038, 8.523, 11.476], [4.547, 12.802, 12.045], [10.31, 12.001, 2.151], [12.43, 9.275, 12.853], [4.228, 12.701, 2.5], [1.831, 9.602, 8.854], [11.635, 3.023, 7.289], [6.304, 2.894, 4.757], [10.862, 13.853, 13.652], [3.1, 7.085, 14.48], [8.769, 4.514, 2.072], [12.111, 3.542, 3.021], [4.58, 10.494, 14.456], [8.148, 3.559, 9.32], [1.178, 4.582, 2.28], [7.61, 0.966, 11.898], [9.185, 5.258, 8.071], [3.205, 11.221, 6.037], [3.355, 11.089, 10.071], [14.453, 0.581, 12.394], [0.714, 7.18, 11.888], [14.521, 2.097, 9.284], [0.751, 12.985, 3.782], [12.319, 10.486, 5.098], [3.21, 1.595, 2.572], [11.83, 2.766, 14.114], [13.592, 11.019, 1.463]]}}, "run_times": ["melt and quench on a learned NEP in LAMMPS, and an anneal on PET-MAD-S 1.6, 6 runs (100 atoms): 649 to 1,575 s each on 4 vCPUs (AMD EPYC, Intel Xeon).", "r²SCAN+rVV10 relaxation in VASP, 6 runs (100 atoms): 1,073 to 1,925 s each on 16 vCPUs (AMD EPYC).", "r²SCAN response to a field in VASP, 4 runs (100 atoms): 1,463 to 4,115 s each on 16 vCPUs (AMD EPYC, Intel Xeon).", "r²SCAN+rVV10 force constants in VASP, 4 runs (100 atoms): 569 to 915 s each on 16 vCPUs (AMD EPYC).", "r²SCAN+rVV10 elastic constants in VASP, 6 runs (100 atoms): 575 to 1,424 s each on 16 vCPUs (AMD EPYC, Intel Xeon).", "HSE06 levels in VASP, 4 runs (100 atoms): 166 to 274 s each on 16 vCPUs (AMD EPYC, Intel Xeon).", "r²SCAN optical spectrum in VASP, 4 runs (100 atoms): 391 to 442 s each on 16 vCPUs (Intel Xeon)."]}